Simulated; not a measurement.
{"formula": "WMoNiB2", "space_group": "Imm2", "property": "optical response and colour of a metal", "method": {"name": "r²SCAN", "program": "dft", "known_error": "In our tests on 21 metals, its reflectance near 633 nm missed the measured one by 4 percentage points in the median, but by 19 to 28 in copper, TiN and AuAl₂, and in an earlier test by 38 in VN."}, "notes": ["The spectrum is that of independent particles, without local fields or spin–orbit coupling. The free electrons' damping isn't calculated, but taken as 0.1 eV. The transitions between bands are smeared by 0.1 eV, and their lifetimes, which would smooth peaks and dips, are left out.", "A reflectance is a flat surface's at normal incidence, and the colour is that of its mirror reflection in daylight. They and ε are means over polarisations. The film is free-standing and has that mean ε, and the sunlight is AM1.5G. The sphere is far smaller than the wavelength, and a value for a range is a mean over photon energy.", "The lowest plasmon is taken as the first energy at which ε₁ rises through zero with an ε₂ under 2, or under 5 if that zero is sharp."], "structure": {"cell": {"a": 3.183, "b": 4.542, "c": 7.07}, "sites": [["W", "2a", 0, 0, 0], ["Mo", "2a", 0, 0, 0.4003], ["Ni", "2b", 0, 0.5, 0.2002], ["B", "4d", 0, 0.2965, 0.7]], "relaxed_in": "r²SCAN", "starting_structure": "a calculated one from the Open Quantum Materials Database"}, "values": {"unscreened_plasma_energy_of_free_electrons_eV": 3.29, "least_unscreened_plasma_energy_over_polarisations_eV": 3.18, "polarisation_of_plasmon_and_onset": "none, as they are those of the mean ε", "lowest_plasmon_eV": null, "interband_onset_eV": null, "reflectance_percent": {"450 nm": 50, "550 nm": 54, "633 nm": 55, "650 nm": 55}, "permittivity_at_633_nm": {"ε1": 5.9, "ε2": 27}, "interband_ε2": {"0.5 eV": 76, "0.75 eV": 52, "1 eV": 41, "1.25 eV": 35, "1.5 eV": 28, "2 eV": 27, "3 eV": 17, "5 eV": 13}, "colour_CIELAB": {"L*": 78, "a*": 0, "b*": 4, "C*": 4}, "sunlight_absorbed_by_an_opaque_piece_percent": 43, "daylight_through_a_10_nm_film_percent": 19, "width_of_hyperbolic_range_eV": 0.0, "absorption_of_a_small_sphere_in_water_um2_per_um3": {"400 to 700 nm": 11, "700 to 1350 nm": 4.3}, "mean_interband_ε2_from_800_to_2500_nm": 44}, "ground_state": {"method": "r²SCAN", "program": "dft", "energy_above_hull_meV_per_atom": 0, "magnetic_order": "none"}, "notes_on_the_results": {"notes": ["The free electrons' plasma energy is 3.29 eV (3.3 along a, 3.4 along b and 3.2 along c). The mean ε₁ first rises through zero at 0.82 eV, but with an ε₂ of 49 that is too damped to count as a plasmon. The mean ε has no plasmon up to 24 eV.", "The mean ε₂ of the transitions between bands is already over 1 at 0.3 eV, the lowest energy that is looked at, so no onset is given.", "At 633 nm, depending on the polarisation, it reflects 53% along a, 59% along b and 54% along c, a contrast of 6 points.", "The absorption of a small sphere of it in water has no strong, clear peak between 0.5 and 5 eV, but rises to 38 μm² per μm³ by 5 eV. The sphere's plasmon needs ε₁ near −3.5 and a small ε₂.", "From 4.36 eV to 5.61 eV, ε₁ is negative for one polarisation and positive for another, and that is the widest of several such stretches. But to count as hyperbolic it has to be larger in size than ε₂ in both, and no such range is 0.05 eV wide. Within that stretch it comes nearest at 4.72 eV, where ε is −2.2 + 17i along a, 0.34 + 14i along b and 1.6 + 12i along c."]}, "run_times": {"this_property": ["r²SCAN single point with independent-particle optics (5 atoms, 1,080 k-points, 60 bands, k·p interpolation between the k-points): 59 s on 4 vCPUs (AMD EPYC)."]}}